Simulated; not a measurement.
{"formula": "Sr2PtGa2", "space_group": "C2/m", "property": "relaxed structure and formation energy", "method": {"name": "r²SCAN", "program": "our DFT code", "known_error": "On alloys and other crystals with few anions or none in our tests, it missed measured formation enthalpies by 0.05 eV per atom and volumes by 1.5% on average. Its competing phases and elements may have used any of our builds. Put on one zero, their energies agreed within 0.13 meV per atom in nine of ten, but about one magnetic run in fifty ended in another state."}, "notes": ["A learned potential took the relaxation's first steps, and DFT finished it. No distortion of lower symmetry was looked for, except any that an order of spins or orbitals brings, so the crystal may be unstable against one.", "The values with spin–orbit coupling rest on a further run, with no atom moved. All the others leave it out. In our tests on six compounds, our DFT code and VASP differed by 0.01 eV per atom on average in the coupling's effect on the formation energy.", "The hull is built from a list of measured and predicted phases of these elements, in the same method. Most of those were relaxed by a learned potential and then loosely by DFT, which in a few left the potential's cell as it was.", "In our tests the cohesive energies of 22 transition metals missed by 0.4 eV per atom on average, and a compound carries its elements' errors in proportion.", "The states at the Fermi level are averaged over about 0.1 eV.", "A label such as Sr1 counts that element's sites, in the structure's order.", "The formation energy is relative to fcc Sr (ferromagnetic in r²SCAN, unlike the real metal; the moments lower that metal by about 8 meV per Sr atom), fcc Pt and α-Ga.", "Our list of phases has no other structure of this formula, so none was compared."], "structure": {"cell": {"a": 11.91, "b": 4.215, "c": 11.726, "beta": 114.39}, "sites": [["Sr", "4i", 0.1024, 0, 0.3874], ["Sr", "4i", 0.2865, 0, 0.8571], ["Pt", "4i", 0.436, 0, 0.1901], ["Ga", "4i", 0.0345, 0, 0.9118], ["Ga", "4i", 0.3936, 0, 0.3871]], "relaxed_in": "r²SCAN", "before_relaxation": {"source": "a calculated one from the Alexandria database", "space_group": "C2/m", "cell": {"a": 11.908, "b": 4.265, "c": 11.835, "beta": 114.61}, "sites": [["Sr", "4i", 0.1009, 0, 0.3874], ["Sr", "4i", 0.2889, 0, 0.8579], ["Pt", "4i", 0.4335, 0, 0.1888], ["Ga", "4i", 0.035, 0, 0.9112], ["Ga", "4i", 0.3901, 0, 0.3855]]}}, "values": {"formation_energy_eV_per_atom": -0.706, "energy_above_hull_meV_per_atom": 55, "cohesive_energy_eV_per_atom": 3.7, "band_gap_eV": 0.0, "states_at_fermi_level_per_eV_per_atom": 0.62, "unenhanced_sommerfeld_coefficient_mJ_per_K2_per_mol_of_atoms": 1.47, "density_g_per_cm3": 6.31, "volume_Å3_per_atom": 26.81, "magnetic_order": "none", "formation_energy_with_spin_orbit_eV_per_atom": -0.691, "band_gap_with_spin_orbit_eV": 0.0, "states_at_fermi_level_with_spin_orbit_per_eV_per_atom": 0.65, "dimensions_of_bonding": 3, "is_polar": false, "nearest_neighbours_Å": {"Pt–Ga": 2.52, "Sr–Pt": 3.15}, "neighbours": {"Sr1": "2 Pt at 3.15 Å, 6 Ga at 3.20 to 3.47 Å and 8 Sr at 4.01 to 4.33 Å", "Sr2": "4 Pt (2 at 3.25, 1 at 3.56 and 1 at 3.57 Å), 7 Ga at 3.32 to 3.49 Å and 7 Sr at 4.19 to 4.34 Å", "Pt": "3 Ga (2 at 2.52 and 1 at 2.56 Å) and 6 Sr at 3.15 to 3.57 Å", "Ga1": "2 Pt at 2.52 Å, 1 Ga at 2.52 Å and 6 Sr at 3.20 to 3.47 Å", "Ga2": "1 Pt at 2.56 Å, 1 Ga at 2.81 Å (Pt–Ga–Ga 114°) and 7 Sr at 3.26 to 3.49 Å"}, "lowest_mixture_of_other_formulas": [{"formula": "Sr3Pt2Ga2", "space_group": "Pbcm", "share_of_atoms": 0.7, "formation_energy_eV_per_atom": -0.828, "structure_is_by_analogy": true}, {"formula": "SrGa2", "space_group": "P6/mmm", "share_of_atoms": 0.3, "formation_energy_eV_per_atom": -0.602, "structure_is_from": "the Materials Project"}], "energy_above_that_mixture_meV_per_atom": 55}, "notes_on_the_results": {"notes": ["No lower state came from starting with parallel or opposed spins."]}, "run_times": {"relaxation_and_ground_state": ["The learned potential PET-MAD, first guess at the structure, which DFT may not use (10 atoms): 10 s on 4 vCPUs (Intel Xeon).", "Our DFT code, r²SCAN single point, 4 runs (10 atoms): from 14 s (144 k-points, light settings) to 43 s (40 k-points, spin-polarised) on 4 vCPUs, summing to 90 s.", "Our DFT code, r²SCAN single point, 8 runs: from 11 s (10 atoms, 135 k-points, spin-polarised, light settings) to 58 s (20 atoms, 72 k-points, spin-polarised, light settings) on 16 vCPUs (AMD EPYC), summing to 2.8 min.", "Our DFT code, r²SCAN relaxation (10 atoms, 180 k-points, 6 steps): 17 s on 16 vCPUs (AMD EPYC).", "Our DFT code, r²SCAN single point with band energies (10 atoms, 180 k-points, bands at 277 k-points): 17 s on 16 vCPUs (AMD EPYC).", "Our DFT code, r²SCAN single point with density of states (10 atoms, 100 k-points, 800-point k-mesh for the density of states): 18 s on 16 vCPUs (AMD EPYC).", "Our DFT code, r²SCAN+SOC single point with density of states (10 atoms, 100 k-points, 800-point k-mesh for the density of states): 50 s on 16 vCPUs (AMD EPYC).", "Together these used 78 vCPU-minutes."]}}